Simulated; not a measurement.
{"formula": "AgSO4", "space_group": "I-4", "property": "magnetic ground state among collinear orders", "method": {"name": "r²SCAN", "program": "dft", "known_error": "On insulators without a U in our tests, it told rightly whether a magnet has a net moment or is an antiferromagnet in 124 of 135, missed measured ordered moments by 0.4 μB on average, and gave an order to 9 of 22 that really have none. Its competing phases and elements may have used any of our builds. Put on one zero, their energies agreed within 0.13 meV per atom in nine of ten, but about one magnetic run in fifty ended in another state."}, "notes": ["The moments are spins alone, and a site's is that within a sphere whose radius is about 0.4 of its atom's shortest bond."], "caution": "Some of these results are doubtful; see the notes after them.", "structure": {"cell": {"a": 5.907, "c": 4.637}, "sites": [["Ag", "2a", 0, 0, 0], ["S", "2c", 0, 0.5, 0.25], ["O", "8g", 0.13, 0.3388, 0.0688]], "relaxed_in": "r²SCAN", "starting_structure": "a calculated one from the Alexandria database"}, "values": {"magnetic_order": "antiferromagnetic", "kind_of_order_is_decided_in_this_method": true, "net_moment_μB_per_formula_unit": 0.0, "site_moments_μB": {"Ag": [0.46, -0.46], "O": [0.05, -0.05]}, "list_of_orders": [{"order": "the ground state's order (spins opposed in none of the Ag–Ag pairs at 4.64 Å, all at 4.78 Å and none at 5.91 Å)", "energy_meV_per_magnetic_atom": -6.5}, {"order": "spins opposed in all of the Ag–Ag pairs at 4.64 Å, half at 4.78 Å and none at 5.91 Å", "energy_meV_per_magnetic_atom": -4.6}, {"order": "spins opposed in all of the Ag–Ag pairs at 4.64 Å, half at 4.78 Å and all at 5.91 Å", "energy_meV_per_magnetic_atom": -3.6}, {"order": "spins opposed in all of the Ag–Ag pairs at 4.64 Å, half at 4.78 Å and half at 5.91 Å", "energy_meV_per_magnetic_atom": -3.5}, {"order": "parallel spins", "energy_meV_per_magnetic_atom": 0}]}, "ground_state": {"method": "r²SCAN", "program": "dft", "energy_above_hull_meV_per_atom": 20}, "notes_on_the_results": {"notes": ["By their coarse meshes of k-points, the list's energies can be several meV off.", "The crystal lies 20 meV per atom above another structure of this formula, one from the Materials Project in space group C2/c.", "Another structure of this formula, one from the Materials Project in space group P-1, lies 15 meV per atom below the crystal.", "Spins are parallel out to 4.64 Å, and opposed in all of the Ag–Ag pairs at 4.78 Å and in none at 5.91 Å. The spins form alternating (100) layers, 3.0 Å apart.", "This is the lowest state found from 11 collinear starts. The list's distances and energies, per Ag, are from rougher runs with fewer k-points, on the structure relaxed from parallel spins. With the full k-points, and relaxed only where that promised a gain, this state lies 6.5 meV per Ag below parallel spins. Relaxing this order promised next to no gain, so its structure is the one to which the parallel start relaxed. The list leaves out further states, from −2.6 up. In the list, the state at 0 is a metal.", "Without a U, the gap in r²SCAN of a compound with moments on an open d shell can be several times too narrow."]}}